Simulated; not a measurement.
{"formula": "La6Ge2Bi3Te", "space_group": "C2/m", "property": "electric field gradients and quadrupole couplings", "method": {"name": "r²SCAN+rVV10", "program": "dft", "known_error": "In our tests on 74 crystals, 83 quadrupole couplings of various elements lay typically 10% from the measured ones, and within 25% four times in five, though small ones can be far off."}, "notes": ["The gradients are for atoms at rest. Vzz is the tensor's principal value of largest size. A coupling is the size of eQVzz/h, for the isotope's tabulated quadrupole moment Q (Stone, IAEA, INDC(NDS)-0833, 2021, and for Bi arXiv:2503.19488). A site's number counts its element's sites in the structure's order. The gradients are calculated with harder PAW data than usual, which can change the gradients at elements other than Bi by about a tenth.", "Spin–orbit coupling is left out, which can move the gradients at and beside Bi and Te. In our tests it moved some heavy elements' by next to nothing, and Bi's in Bi₂Se₃ by over half.", "At La1, La2, La3 and Te, a coarser mesh of k-points may change the gradient by up to a quarter, or by 0.04 × 10²¹ V/m² where it is small."], "caution": "Some of these results are doubtful; see the notes after them.", "values": {"sites": {"La1": {"Vzz_1e21_V_per_m2": 3.72, "asymmetry": 0.01, "isotope": "139La", "quadrupole_coupling_size_MHz": 18.5, "highest_NQR_line_MHz": 3.97}, "La2": {"Vzz_1e21_V_per_m2": -0.85, "asymmetry": 0.34, "isotope": "139La", "quadrupole_coupling_size_MHz": 4.22, "highest_NQR_line_MHz": 0.893}, "La3": {"Vzz_1e21_V_per_m2": -4.05, "asymmetry": 0.03, "isotope": "139La", "quadrupole_coupling_size_MHz": 20.2, "highest_NQR_line_MHz": 4.32}, "Ge": {"Vzz_1e21_V_per_m2": null}, "Bi1": {"Vzz_1e21_V_per_m2": 9.2, "asymmetry": 0.35, "Vzz_axis": "towards a neighbouring La", "isotope": "209Bi", "quadrupole_coupling_size_MHz": 93.9, "highest_NQR_line_MHz": 15.5}, "Bi2": {"Vzz_1e21_V_per_m2": -5.84, "asymmetry": 0.17, "Vzz_axis": "towards a neighbouring La", "isotope": "209Bi", "quadrupole_coupling_size_MHz": 59.6, "highest_NQR_line_MHz": 9.92}, "Te": {"Vzz_1e21_V_per_m2": -1.58, "asymmetry": 0.52}}}, "structure": {"cell": {"a": 19.984, "b": 4.561, "c": 9.188, "beta": 103.4}, "sites": [["La", "4i", 0.1688, 0, 0.5992], ["La", "4i", 0.1713, 0, 0.0739], ["La", "4i", 0.4922, 0, 0.2434], ["Ge", "4i", 0.3335, 0, 0.1677], ["Bi", "2a", 0, 0, 0], ["Bi", "4i", 0.3375, 0, 0.6663], ["Te", "2c", 0, 0, 0.5]], "relaxed_in": "r²SCAN+rVV10", "starting_structure": "a calculated one from the Alexandria database"}, "ground_state": {"method": "r²SCAN+rVV10", "program": "dft", "energy_above_hull_meV_per_atom": 58, "magnetic_order": "none"}, "notes_on_the_results": {"notes": ["In 10²¹ V/m², Vzz comes out as −1.37 (asymmetry 0.41) at Ge. That isn't given as a value, since it changes much with the k-points.", "At Bi1, a coarser mesh of k-points changes the gradient by 6%.", "At Bi2, a coarser mesh of k-points changes the gradient by 18%.", "By Löwdin's projections, Bi1's p orbital along the axis of Vzz holds 1.27 electrons, and the two across it 1.28 each on average; Bi2's p orbital along the axis of Vzz holds 1.28 electrons, and the two across it 1.26 each on average. These counts move charge from anions to cations, so they compare only between sites with like neighbours, and to about 0.03 electron. In our tests an imbalance of under 0.2 electron followed the gradient poorly.", "The remaining notes are on the crystal's structure and ground state.", "Spin–orbit coupling takes the ground state's density of states at the Fermi level from 0.49 to 0.38 per eV per atom."]}, "run_times": {"this_property": ["r²SCAN+rVV10 single point with electric field gradients, 2 runs (12 atoms, 800 eV cutoff): 39 s (240 k-points) and 87 s (525 k-points) on 16 vCPUs (AMD EPYC).", "r²SCAN+rVV10 single point (12 atoms, 240 k-points): 19 s on 16 vCPUs (AMD EPYC).", "Together these used 39 vCPU-minutes."]}}